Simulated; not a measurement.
{"formula": "C10H10O6", "space_group": "C2/c", "property": "effective masses", "method": {"name": "r²SCAN+rVV10 without spin–orbit coupling or phonons, as the bare bands' conductivity masses, averaged over each edge's carriers at 300 K", "program": "The DFT code and BoltzTraP2 26.3.1"}, "notes": ["A carrier's mass is the harmonic mean over directions.", "The distance to the next band is the least at one k-point, among the states within 0.1 eV of the edge.", "Values are capped at 50 mₑ. A heavier mass is only rough, and the interpolation's noise can make it far too light.", "Coordinates of k are in the reciprocal axes of the conventional cell.", "The remaining notes are on the crystal's structure and ground state.", "In a crystal of molecules, the gap in r²SCAN+rVV10 was typically 35 to 45% narrower than by G₀W₀ in our tests."], "values": {"electron_mass_mₑ": 7.4, "electron_masses_by_direction_mₑ": {"along c": 2.5, "along a": "over 50", "along b": "over 50"}, "electron_density_of_states_mass_mₑ": 11, "effective_density_of_conduction_states_at_300_K_per_cm3": 9.4e+20, "conduction_bottom_at": "zone-boundary point k = (0.5, 0.5, 0)", "distance_to_the_next_conduction_band_eV": 0.1, "hole_mass_mₑ": 3.3, "hole_masses_by_direction_mₑ": {"at 3° from the normal to the ab plane": 1.7, "at 3° from a": 5.7, "along b": 7.3}, "hole_density_of_states_mass_mₑ": 3.2, "effective_density_of_valence_states_at_300_K_per_cm3": 1.4e+20, "valence_top_at": "zone-boundary point k = (1, 0, 0)", "distance_to_the_next_valence_band_eV": 0.39}, "structure": {"cell": {"a": 11.748, "b": 10.357, "c": 7.396, "beta": 90.66}, "sites": [["C", "8f", 0.0236, 0.1464, 0.03], ["C", "8f", 0.0409, 0.3765, 0.0401], ["C", "8f", 0.0632, 0.3917, 0.548], ["C", "8f", 0.1053, 0.4858, 0.089], ["C", "8f", 0.2173, 0.4811, 0.1857], ["H", "8f", -0.017, 0.1429, 0.617], ["H", "8f", 0.0755, 0.0671, 0.0798], ["H", "8f", 0.0608, 0.1446, 0.4099], ["H", "8f", 0.115, 0.3096, 0.5867], ["H", "8f", 0.2122, 0.2956, 0.1898], ["O", "8f", 0.0846, 0.2596, 0.0846], ["O", "8f", 0.2318, 0.0793, 0.2726], ["O", "8f", 0.2378, 0.1332, 0.7716]], "relaxed_in": "r²SCAN+rVV10", "starting_structure": "a measured one from the Crystallography Open Database"}, "ground_state": {"method": "r²SCAN+rVV10", "program": "dft", "energy_above_hull_meV_per_atom": 218, "magnetic_order": "none"}, "notes_on_the_results": {"notes": ["The conduction band comes within 0.02 eV of its bottom at the zone-boundary point k = (1, 0, 0) too.", "Electrons, whose edge lies at the zone-boundary point k = (0.5, 0.5, 0): 2.52 mₑ along c, 110 along a and 1200 along b, with a harmonic mean of 7.39. Their band comes within 0.02 eV of that edge at the zone-boundary point k = (1, 0, 0), where the gap counts as direct. Their density-of-states mass, with all bands and valleys, is 11.2 mₑ. At the edge's own wavevector, the next band lies 0.22 eV higher. Among the states within 0.1 eV of the edge, that vertical distance falls to about 0.10 eV.", "The remaining notes are on the crystal's structure and ground state.", "Its volume ends 6% smaller than in the measured structure from which it began. The calculation leaves out thermal and zero-point expansion."], "on_the_method": {"known_error": "We have no test on crystals of molecules or on bands as narrow as its electrons' and holes', whose masses depend strongly on the functional, and whose real carriers often hop as small polarons."}}, "run_times": {"this_property": ["r²SCAN+rVV10 single point with band energies, 5 runs (52 atoms, 24 k-points): from 14 s (bands at 39 k-points) to 42 s (bands at 320 k-points) on 16 vCPUs (Intel Xeon), summing to 2.3 min.", "BoltzTraP2, band interpolation and Boltzmann transport (52 atoms, 4 bands, 368 irreducible k-points): 4 s on 4 vCPUs (Intel Xeon).", "Together these used 37 vCPU-minutes."]}}